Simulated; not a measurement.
{"formula": "La5Pt2Si2", "space_group": "Cmce", "property": "magnetic ground state among collinear orders", "method": {"name": "r²SCAN", "program": "dft", "known_error": "On metals with no moment on V to Ni or in an f shell in our tests, it told rightly whether a magnet has a net moment or is an antiferromagnet in 4 of 7, gave moments to 7 of 18 that have no magnetic order, and made weak magnets' moments several times too large. Its competing phases and elements may have used any of our builds. Put on one zero, their energies agreed within 0.13 meV per atom in nine of ten, but about one magnetic run in fifty ended in another state."}, "notes": ["The moments are spins alone, and a site's is that within a sphere whose radius is about 0.4 of its atom's shortest bond.", "A label such as La1 counts that element's sites, in the structure's order.", "The values with spin–orbit coupling rest on a further run, with no atom moved and the spins started along c. All the others leave it out.", "The polarisation is averaged over about 0.1 eV."], "caution": "Some of these results are doubtful; see the notes after them.", "values": {"magnetic_order": "ferromagnetic", "kind_of_order_is_decided_in_this_method": true, "net_moment_μB_per_formula_unit": 0.51, "magnetisation_T": 0.024, "site_moments_μB": {"La1": 0.06}, "spin_polarisation_at_fermi_level_percent": 4, "with_spin_orbit": {"net_spin_moment_μB_per_formula_unit": 0.57}, "without_it_on_the_same_k_points": {"net_spin_moment_μB_per_formula_unit": 0.57}, "list_of_orders": [{"order": "parallel spins", "energy_meV_per_magnetic_atom": 0}, {"order": "no moments", "energy_meV_per_magnetic_atom": 8.0}]}, "structure": {"cell": {"a": 15.563, "b": 7.909, "c": 7.979}, "sites": [["La", "4a", 0, 0, 0], ["La", "16g", 0.1426, 0.1749, 0.3344], ["Pt", "8d", 0.1964, 0, 0], ["Si", "8f", 0, 0.111, 0.6106]], "relaxed_in": "r²SCAN", "starting_structure": "a calculated one from the Alexandria database"}, "ground_state": {"method": "r²SCAN", "program": "dft", "energy_above_hull_meV_per_atom": 48}, "notes_on_the_results": {"notes": ["By their coarse meshes of k-points, the list's energies can be several meV off.", "In a separate calculation of its elastic constants at 0 K, a strain lowered the structure's energy, so it came out mechanically unstable. These values are for it undistorted.", "DFT often gives a metal weak moments that the real one lacks, so this one's may not be real.", "This is the lowest state found from nine collinear starts. The list's distances and energies, per magnetic atom, are from rougher runs with fewer k-points, on the structure relaxed from parallel spins. With the full k-points, and relaxed only where that promised a gain, the best other state lies 7.1 meV per magnetic atom higher. Most of the moment lies outside the spheres of the atoms that count as magnetic, so these energies aren't couplings between those atoms' spins. The atoms that count as magnetic here are 1/5 of the La."]}}